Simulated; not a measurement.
{"formula": "HfTi5N6", "space_group": "C2/m", "property": "band gap", "method": {"name": "HSE06, without phonons or spin–orbit coupling", "program": "dft", "known_error": "In our tests HSE06 closed several narrow gaps, of up to 0.3 eV, and an optical one of 0.75 eV. A zero can also be false where the real crystal has a lower symmetry."}, "notes": ["The calculation keeps the crystal's symmetry, so it could miss a gap that needs orbitals or charges to order, or atoms to pair."], "values": {"band_gap_eV": 0.0}, "structure": {"cell": {"a": 5.255, "b": 9.113, "c": 5.251, "beta": 109.39}, "sites": [["Hf", "2a", 0, 0, 0], ["Ti", "2d", 0, 0.5, 0.5], ["Ti", "4g", 0, 0.332, 0], ["Ti", "4h", 0, 0.1707, 0.5], ["N", "4i", 0.2544, 0, 0.7467], ["N", "8j", 0.2462, 0.3312, 0.7457]], "relaxed_in": "r²SCAN", "starting_structure": "a calculated one from the Alexandria database"}, "ground_state": {"method": "r²SCAN", "program": "dft", "energy_above_hull_meV_per_atom": 21, "band_gap_eV": 0.0, "band_gap_with_spin_orbit_eV": 0.0, "magnetic_order": "none"}, "run_times": {"this_property": ["HSE06 single point with band energies (12 atoms, 5×5×5 k-mesh, bands at 12 k-points): 2.5 min on 16 vCPUs (AMD EPYC).", "HSE06 single point (12 atoms, 5×5×5 k-mesh): 41 s on 16 vCPUs (AMD EPYC).", "Together these used 51 vCPU-minutes."]}}